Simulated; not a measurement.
{"material": "amorphous SiO₂/largely crystalline HfO₂ with an oxide layer of 50% Ba and 50% Sc", "family": "dipole layers between amorphous silica and largely crystalline hafnia", "design": {"dopant": "Sc", "codopant": "Ba", "share": 50}, "added_cations_1e14_per_cm2": {"Ba": 3.63, "Sc": 3.63}, "method": "Learned potentials made this structure. NEP89 quenched the two films, and PET-MAD relaxed them, and then, with every mass set to 25 u, melted the middle of the stack at 5000 K, held it at 3200 K for 4.5 ps, cooled it to 1400 K in 9 ps and then to 100 K, and relaxed it. r²SCAN at 500 eV (PAW, Γ point, dipole correction) then relaxed it for up to 12 steps, towards 0.12 eV/Å. Atoms tagged 0 stayed where the potentials put them, and those tagged 2 moved as one body. The undoped stacks' and crystalline oxides' values were calculated beforehand in the DFT code, with the same PAW files. A threshold shift is the vacuum step of a blank, which is the same stack with a layer of HfO₂, less this stack's.", "check_against_measurements": "This method missed its check: for six elements, differences between mean shifts were 0.32 V off, where 0.25 was allowed and predicting no change gives 0.44. That supports a large change's direction, and not its size. The other quantities are unchecked. No measured shift was compared for Ba. Measured with Sc alone, in other stacks: −0.05 V for a whole film of its oxide, with fixed charge taken out (Adachi et al., ECS Transactions 11(4), 157, 2007).", "limits": "There is no silicon channel, gate metal or fixed charge, and the layer was put at the interface by hand. The potentials have no explicit long-range electrostatics. PET-MAD's energies favour large dipoles more than r²SCAN's do, so it probably exaggerates differences between layers. The slab's free faces can set its gap. The melt's height is fixed by an assumed volume for each oxide, which the added thickness mostly repeats.", "note": "This is one small glass. Its step scatters from glass to glass by 0.6 to 1.2 V, depending on the layer, so only the mean of many is a prediction. A state's shares are as the DFT code divides it among the atoms, and another division would give other shares.", "zero_of_the_shifts": "The blank only adds HfO₂ to HfO₂, which should shift nothing, yet its vacuum step lies 0.26 ± 0.05 V from that of the stack with no layer, for an unknown cause. So the zero of these shifts is unsure by about that much, and those from the blank were mostly more negative than the measured ones.", "threshold_shift_of_all_cells_V": {"mean": -0.88, "standard_error": 0.081, "cells": 128, "mean_from_the_stack_with_no_layer": -0.615}, "r2SCAN": {"vacuum_step_hafnia_less_silica_eV": 0.006, "slab_gap_eV": 4.08, "highest_filled_state_shares": {"O": 0.94, "Si": 0.0, "Hf": 0.04, "Ba": 0.01, "Sc": 0.0}, "lowest_empty_state_shares": {"O": 0.68, "Si": 0.2, "Hf": 0.07, "Ba": 0.03, "Sc": 0.01}, "threshold_shift_V": -1.434, "largest_force_left_eV_per_angstrom": 0.094, "dopants": {"Ba": {"effective_coordination_number": 5.84, "oxygen_bond_angstrom": 2.709, "share_of_its_oxygens_on_Si": 0.48, "share_of_its_oxygens_on_Hf": 0.6}, "Sc": {"effective_coordination_number": 4.77, "oxygen_bond_angstrom": 2.081, "share_of_its_oxygens_on_Si": 0.2, "share_of_its_oxygens_on_Hf": 0.8}}, "Si_O_Si_bridges": 44, "oxygens_on_one_Si": 8, "O_O_bonds": 0}, "structure_from_the_learned_potentials": {"cell_angstrom": [10.5, 10.5, 29.0], "elements": "O Si Si Si O O O Si O O O Si Si O Si O Si Si Si O Si O O Si O O O Si Si O O O O O Si O O Si O O Si O O O O Si O O Si O O O O Si O Si O O O Si Si O O Si O O O O O O O O O O O O O O O Hf O O O Hf O O O Hf O O Hf O Hf O O O O Hf O O O Hf O O Hf O O Hf Hf Hf O O O Hf O Hf O O O O O Hf Hf Hf Hf O O O Hf Hf O O Hf O O O Hf Hf Hf O Hf O O O O Ba O Sc Ba Sc O O Ba O O O O O Sc Sc Ba O", "tags": "001111000001101110010001101001100011101001111100110101001111100011011110122121111112121212212111211222211221211221212212121221111222122211212221111111111111111111", "positions_angstrom": [[3.377, 3.662, 5.792], [4.443, 4.417, 6.776], [7.212, 6.595, 8.932], [4.906, 4.464, 12.578], [8.155, 6.908, 12.056], [2.57, 7.067, 14.903], [4.053, 10.207, 8.24], [3.452, 9.07, 7.237], [10.32, 10.194, 5.605], [0.429, 7.787, 6.888], [9.6, 4.135, 7.103], [3.472, 9.332, 12.262], [4.702, 0.268, 9.642], [0.727, 4.237, 5.148], [5.665, 2.762, 14.921], [4.194, 1.794, 9.8], [0.902, 7.685, 11.305], [1.226, 7.245, 8.237], [0.24, 4.218, 8.222], [3.823, 5.374, 13.403], [5.361, 7.169, 6.72], [0.87, 9.965, 8.06], [9.397, 2.346, 5.114], [8.544, 8.149, 11.096], [0.808, 1.258, 9.902], [4.699, 8.564, 6.333], [8.14, 1.62, 11.306], [9.644, 3.925, 5.516], [10.428, 0.563, 8.735], [2.012, 8.818, 11.754], [9.027, 0.054, 9.406], [4.219, 6.012, 6.653], [7.773, 5.666, 7.747], [6.551, 6.678, 5.728], [0.789, 2.783, 10.468], [4.554, 4.138, 11.02], [10.224, 3.662, 9.621], [0.819, 9.331, 6.56], [9.016, 2.132, 13.804], [2.749, 7.837, 8.075], [1.814, 3.294, 5.994], [8.257, 7.702, 9.552], [5.324, 3.098, 13.333], [3.216, 0.009, 13.318], [6.209, 5.416, 12.646], [3.989, 6.892, 14.115], [6.019, 4.172, 6.383], [0.948, 5.666, 8.333], [7.764, 0.33, 10.396], [6.35, 0.379, 9.613], [9.992, 1.498, 7.482], [10.011, 8.587, 11.61], [1.41, 1.772, 5.584], [3.804, 3.36, 9.798], [2.364, 9.515, 6.109], [7.235, 5.285, 6.238], [4.259, 8.053, 12.947], [2.246, 3.431, 10.328], [0.782, 7.742, 9.69], [8.922, 2.666, 12.33], [7.492, 5.464, 11.7], [4.112, 3.984, 8.3], [5.928, 7.349, 8.248], [10.37, 1.303, 5.9], [6.955, 5.573, 10.164], [0.101, 2.687, 11.934], [1.483, 3.366, 7.592], [7.667, 9.512, 11.41], [4.308, 9.858, 10.94], [8.426, 4.17, 11.948], [0.943, 6.325, 12.058], [8.346, 4.826, 5.121], [7.126, 1.452, 18.104], [3.374, 5.387, 22.068], [10.373, 0.136, 22.065], [8.819, 3.645, 19.387], [6.873, 7.914, 21.878], [6.03, 4.313, 19.208], [1.707, 1.506, 20.25], [3.331, 0.484, 19.261], [5.201, 6.822, 20.281], [3.256, 5.368, 19.3], [1.416, 1.184, 15.178], [10.374, 3.913, 23.454], [2.166, 9.268, 19.778], [8.622, 2.619, 23.825], [0.048, 10.481, 18.782], [1.623, 1.25, 22.348], [0.385, 9.006, 16.126], [5.123, 7.872, 23.833], [3.374, 3.912, 23.45], [5.291, 1.058, 20.186], [5.125, 1.249, 22.348], [8.307, 5.737, 17.68], [2.616, 0.284, 17.38], [6.31, 4.022, 15.739], [3.372, 2.66, 21.864], [8.875, 8.793, 17.184], [10.082, 2.178, 17.414], [1.627, 5.059, 23.884], [3.373, 0.134, 22.062], [8.624, 6.505, 22.365], [1.623, 2.619, 23.818], [8.702, 6.328, 20.219], [1.49, 7.372, 16.633], [8.624, 10.316, 23.882], [10.374, 5.389, 22.072], [6.851, 10.306, 19.269], [10.373, 9.169, 23.46], [0.594, 0.482, 16.846], [8.472, 9.031, 19.298], [5.124, 2.618, 23.82], [10.366, 2.664, 21.867], [6.864, 6.038, 19.321], [5.124, 5.058, 23.883], [0.176, 8.693, 19.888], [10.365, 7.916, 21.879], [8.621, 7.873, 23.84], [4.209, 2.423, 15.548], [6.872, 2.662, 21.865], [3.524, 2.518, 18.695], [8.623, 1.252, 22.35], [10.196, 2.133, 19.486], [5.126, 6.501, 22.361], [6.875, 3.911, 23.453], [6.848, 9.397, 17.42], [10.432, 7.631, 18.204], [1.413, 6.878, 20.272], [5.076, 8.418, 17.104], [3.374, 9.167, 23.457], [6.876, 5.387, 22.07], [1.625, 10.314, 23.879], [7.407, 5.871, 15.887], [5.122, 10.314, 23.88], [1.621, 7.873, 23.832], [8.625, 5.06, 23.886], [3.312, 7.417, 19.734], [2.718, 3.638, 20.021], [6.874, 9.167, 23.459], [8.998, 0.099, 16.21], [1.624, 6.502, 22.362], [6.874, 0.134, 22.065], [3.371, 7.912, 21.876], [8.473, 1.176, 20.269], [5.246, 6.922, 15.152], [0.538, 4.82, 14.131], [6.647, 1.498, 15.081], [3.352, 0.66, 15.366], [4.044, 4.65, 17.044], [9.982, 5.395, 18.826], [0.852, 3.892, 19.434], [4.781, 9.361, 18.944], [0.439, 0.163, 13.203], [8.055, 7.816, 15.688], [0.88, 5.578, 16.807], [5.961, 6.675, 17.609], [8.755, 5.181, 14.797], [3.211, 7.57, 17.655], [8.165, 1.868, 16.416], [7.053, 2.769, 19.742], [6.73, 9.556, 14.202], [4.615, 9.627, 15.634]]}, "structure_after_r2SCAN": {"cell_angstrom": [10.5, 10.5, 29.0], "elements": "O Si Si Si O O O Si O O O Si Si O Si O Si Si Si O Si O O Si O O O Si Si O O O O O Si O O Si O O Si O O O O Si O O Si O O O O Si O Si O O O Si Si O O Si O O O O O O O O O O O O O O O Hf O O O Hf O O O Hf O O Hf O Hf O O O O Hf O O O Hf O O Hf O O Hf Hf Hf O O O Hf O Hf O O O O O Hf Hf Hf Hf O O O Hf Hf O O Hf O O O Hf Hf Hf O Hf O O O O Ba O Sc Ba Sc O O Ba O O O O O Sc Sc Ba O", "tags": "001111000001101110010001101001100011101001111100110101001111100011011110122121111112121212212111211222211221211221212212121221111222122211212221111111111111111111", "positions_angstrom": [[3.377, 3.662, 5.792], [4.443, 4.417, 6.776], [7.197, 6.589, 8.93], [4.749, 4.582, 12.464], [8.017, 6.967, 12.043], [2.339, 7.226, 14.654], [4.053, 10.207, 8.24], [3.452, 9.07, 7.237], [10.32, 10.194, 5.605], [0.429, 7.787, 6.888], [9.6, 4.135, 7.103], [3.32, 9.424, 12.144], [4.683, 0.325, 9.617], [0.727, 4.237, 5.148], [5.442, 2.814, 14.714], [4.166, 1.84, 9.784], [0.82, 7.674, 11.24], [1.226, 7.245, 8.237], [0.24, 4.218, 8.222], [3.647, 5.496, 13.236], [5.361, 7.169, 6.72], [0.87, 9.965, 8.06], [9.397, 2.346, 5.114], [8.466, 8.162, 11.067], [0.77, 1.258, 9.924], [4.699, 8.564, 6.333], [8.104, 1.627, 11.305], [9.644, 3.925, 5.516], [10.428, 0.563, 8.735], [1.905, 8.841, 11.62], [9.004, 0.076, 9.377], [4.219, 6.012, 6.653], [7.773, 5.666, 7.747], [6.551, 6.678, 5.728], [0.73, 2.781, 10.495], [4.464, 4.303, 10.895], [10.195, 3.648, 9.601], [0.819, 9.331, 6.56], [8.851, 2.297, 13.825], [2.749, 7.837, 8.075], [1.814, 3.294, 5.994], [8.235, 7.704, 9.523], [5.063, 3.162, 13.143], [2.968, 0.12, 13.14], [6.096, 5.46, 12.628], [3.779, 7.007, 13.946], [6.019, 4.172, 6.383], [0.948, 5.666, 8.333], [7.738, 0.364, 10.356], [6.326, 0.444, 9.574], [9.992, 1.498, 7.482], [9.934, 8.561, 11.57], [1.41, 1.772, 5.584], [3.739, 3.392, 9.78], [2.364, 9.515, 6.109], [7.235, 5.285, 6.238], [4.132, 8.162, 12.81], [2.19, 3.418, 10.334], [0.687, 7.772, 9.628], [8.825, 2.73, 12.316], [7.398, 5.504, 11.708], [4.112, 3.984, 8.3], [5.928, 7.349, 8.248], [10.37, 1.303, 5.9], [6.887, 5.597, 10.158], [0.002, 2.705, 11.94], [1.483, 3.366, 7.592], [7.613, 9.541, 11.346], [4.263, 9.923, 10.892], [8.336, 4.205, 11.857], [0.868, 6.287, 11.935], [8.346, 4.826, 5.121], [6.881, 1.592, 17.77], [3.079, 5.48, 21.767], [10.078, 0.229, 21.764], [8.535, 3.753, 19.166], [6.578, 8.008, 21.576], [5.759, 4.445, 18.897], [1.408, 1.597, 19.95], [3.067, 0.584, 19.006], [4.904, 6.909, 19.98], [2.946, 5.456, 19.027], [1.207, 1.391, 14.959], [10.079, 4.006, 23.152], [1.877, 9.355, 19.476], [8.327, 2.712, 23.524], [-0.25, 10.575, 18.476], [1.329, 1.343, 22.046], [0.21, 9.173, 15.796], [4.828, 7.965, 23.532], [3.079, 4.005, 23.149], [5.036, 1.185, 19.883], [4.83, 1.342, 22.046], [8.085, 5.753, 17.415], [2.362, 0.388, 17.13], [6.185, 4.045, 15.488], [3.077, 2.754, 21.563], [8.636, 8.95, 16.894], [9.808, 2.304, 17.135], [1.332, 5.153, 23.583], [3.079, 0.227, 21.761], [8.329, 6.598, 22.064], [1.328, 2.712, 23.517], [8.457, 6.475, 19.929], [1.253, 7.501, 16.379], [8.329, 10.409, 23.58], [10.08, 5.482, 21.771], [6.59, 10.451, 18.926], [10.078, 9.262, 23.159], [0.356, 0.627, 16.592], [8.19, 9.138, 18.985], [4.829, 2.711, 23.518], [10.071, 2.758, 21.565], [6.612, 6.163, 19.065], [4.829, 5.152, 23.582], [-0.12, 8.783, 19.597], [10.07, 8.009, 21.578], [8.326, 7.966, 23.538], [3.996, 2.546, 15.38], [6.577, 2.756, 21.564], [3.257, 2.624, 18.439], [8.328, 1.345, 22.049], [9.891, 2.24, 19.211], [4.831, 6.594, 22.06], [6.58, 4.004, 23.152], [6.604, 9.533, 17.076], [10.168, 7.768, 17.877], [1.091, 6.96, 19.954], [4.833, 8.522, 16.854], [3.079, 9.261, 23.156], [6.581, 5.481, 21.768], [1.33, 10.408, 23.577], [7.239, 5.94, 15.636], [4.828, 10.407, 23.578], [1.326, 7.966, 23.53], [8.331, 5.154, 23.584], [3.013, 7.492, 19.458], [2.415, 3.731, 19.739], [6.579, 9.26, 23.158], [8.786, 0.219, 15.868], [1.329, 6.595, 22.06], [6.58, 0.227, 21.764], [3.076, 8.005, 21.575], [8.165, 1.262, 19.961], [5.02, 7.01, 14.99], [0.419, 4.776, 14.082], [6.381, 1.52, 14.79], [3.13, 0.782, 15.167], [3.906, 4.762, 16.847], [9.729, 5.491, 18.596], [0.561, 3.976, 19.13], [4.536, 9.5, 18.654], [0.188, 0.086, 13.184], [7.872, 7.891, 15.431], [0.684, 5.697, 16.53], [5.79, 6.822, 17.365], [8.58, 5.299, 14.509], [2.973, 7.662, 17.39], [7.964, 2.012, 16.044], [6.749, 2.875, 19.437], [6.492, 9.584, 14.007], [4.339, 9.704, 15.38]]}, "run_times": ["melt and quench of 2 cells with the learned potential PET-MAD, 64 runs (162 atoms): 1,989 to 7,762 s each on 4 vCPUs (AMD EPYC, Intel Xeon).", "r²SCAN relaxation, 128 runs (162 atoms): 109 to 644 s each on 16 vCPUs (AMD EPYC, Intel Xeon).", "HSE06 single point, 4 runs (162 atoms): 524 to 730 s each on 16 vCPUs (AMD EPYC)."]}